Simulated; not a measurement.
{"step": "AlH3(N(CH3)3)* → AlH3* + N(CH3)3*", "covered_by": "Ti*, 26 in the cell, or 19.0 a nm²", "face": "γ-TiAl(110)", "about": "Part of a network of reactions for the thermal atomic layer deposition of TiAl on itself. The slab was cut from the crystal at rev-vdW-DF2's lattice (a = 2.808, c = 4.064 Å), and is 8.4 Å thick, with its lowest 57% of atoms held and Al outermost. Its indices are those of the usual four-atom cell, whose a is √2 times that one. In rev-vdW-DF2 it had the lowest surface energy, by only 1 to 3%, of 8 endings of 5 low-index faces that aren't polar, each in its smallest cell, at chemical potentials midway between those of the film's equilibria with its two neighbouring solids. In rev-vdW-DF2's tests of this slab with Cl, CO and an adatom, a finer k-mesh than the energies' moved an energy of adsorption by up to 0.02 eV (1.3%), a wider cell (where the site was the same) by 0.02 eV (1.4%), and more held layers by 0.09 eV (6.0%), where the percentages are of those energies' mean size. The film is taken to be this form of the crystal, though it may grow in another, or be amorphous. The clean slab has no moment in rev-vdW-DF2, but r²SCAN+rVV10 has a magnetic state that is 5 meV an atom lower, which isn't used.", "method": "Plane-wave PAW DFT in our DFT code. rev-vdW-DF2 made the structures and vibrations, from starts that learned potentials proposed, and r²SCAN+rVV10, optB88-vdW and RPBE are single points on those structures. optB88-vdW is close kin to rev-vdW-DF2, so their agreement shows little. RPBE has no dispersion, so it binds large fragments too weakly, to the slab and to each other. A star marks what is adsorbed. Energies are electronic, with no zero-point energy unless they say so. PET-MAD ran with D3 dispersion. The slab is Al48Ti36, with its lowest 48 atoms held, in a cell of 1.37 nm² by 30 Å, with a dipole correction. Its k-mesh is 2×2 shifted for structures and 3×3 for energies, which are extrapolated from a Gaussian smearing of 0.2 eV. Each energy had a search for lower electronic states. rev-vdW-DF2's also tested for a magnet, and the other methods have spin only where it found one. In a bond or a structure the slab's atoms are marked (s) and the layer's (l), and z is from the slab's highest atom under the layer alone. Atoms count as bonded within 1.22 times the sum of their covalent radii plus 0.1 Å, and hollows of different stacking aren't told apart. Wavenumbers are with the slab held still, so by the reduced mass the stretch of a bond to one of its atoms is too low, by up to about half where that atom is much the lighter. The layer is held still too, so the stretch of a heavy atom's bond to one of its light atoms can be several times too low. The layer serves as the surface. Its atoms stay near their places in the lowest arrangement found in which all touch the slab, and none of the slab's moves by over about 1.8 Å. Each energy is taken against that layer alone. Whatever the equation names is added to the whole layer. Whether such a layer would form, or last at a process's temperature, isn't tested here. Each reactant and product is at its lowest found, in a cell of its own with the whole layer.", "the_layer_alone_in_rev-vdW-DF2": {"copies_by_their_bonds": {"Ti to 4 Al and 1 Ti": 12, "Ti to 1 Al": 10, "Ti to 2 Al": 4}, "contacts_of_bonding_length_between_copies": {"Ti–Ti": 82}}, "search": "The learned potential PET-MAD began 18 scans and 40 guesses with the bonds half made, and refined the lowest. Another search began from a low pose of AlH3(N(CH3)3)* that DFT had relaxed, and DFT also tried pulling that apart. DFT tried only the lowest few paths, and a lower one may exist. Moves between sites are taken to be faster than the step.", "known_errors": ["Against 15 barriers of small molecules on Ru, Rh, Ir and NiAl, derived from measurements (three are those of functionals that match molecular beams, one of them RPBE), the mean absolute error was 0.41 eV (46% of the mean size) in rev-vdW-DF2, 0.50 (55%) in r²SCAN+rVV10, 0.35 (39%) in optB88-vdW and 0.16 (18%) in RPBE. On average rev-vdW-DF2 put the 7 from the gas 0.56 eV (77%) too low, the 5 splittings on the surface 0.29 eV (31%) too low and the 3 recombinations 0.28 eV (22%) too high. In rev-vdW-DF2, 29 differences between them of over 0.2 eV (0.87 on average) were 58% off, and 86% had the right sign. So rev-vdW-DF2 missed our pass mark (0.2 eV and 25%, with differences under 50% off and 85% right in sign). RPBE met it. Trends between faces are barely tested. No measured case had a halogen, a precursor or a large ligand, or was on Mo or a silicide.", "In all 26 whole reactions that were checked against tabulated enthalpies (of metal halides, carbonyls and RuO₄), all four methods put the way from the gaseous precursor to the film too far uphill, by a mean 1.6 to 1.9 eV a molecule (47% to 57% of the mean size). Their spread doesn't show this error, and how it's shared among the steps is unknown.", "That check is of clean faces. Among spectators only two values were checked, water's binding among O on Ru and CO's barrier to burning among O on Rh (with 0.44 of a layer, against the measured 0.5), and the mean absolute error was 0.18 eV (20% of the mean size) in rev-vdW-DF2, 0.33 (37%) in r²SCAN+rVV10, 0.18 (21%) in optB88-vdW and 0.27 (30%) in RPBE. These are too few for a pass.", "A lower arrangement may exist. A fragment that is no step's reactant has seldom had such a start.", "Of 161 random states and tops on covered faces, a search twice as long from another seed found one lower by over 0.1 eV for 29 (18%), by 1.12 eV at most, and only a higher one for 25. It found one for 1 of the 2 that had none.", "In 14 random cases with no spin in the narrower cells, VASP's r²SCAN+rVV10 gave the saddles' heights over their two ends within 0.008 eV of this program's on average (1.0% of their mean size), and 0.04 eV at worst."], "outcome": "The top is a saddle that was converged on DFT's forces, with a negative curvature along its mode. DFT relaxations from its two sides gave the structures before and after it. Those could stop at 0.05 eV/Å, so either may be a shelf and no true minimum.", "top_above_the_reactants_eV": {"covered": {"rev-vdW-DF2": 0.62, "r²SCAN+rVV10": 0.66, "optB88-vdW": 0.61, "RPBE": 0.5, "range": "0.16 eV, 27% of their mean size (0.05 eV without RPBE)"}, "clean": {"rev-vdW-DF2": 1.01, "r²SCAN+rVV10": 1.14, "optB88-vdW": 0.97, "RPBE": 0.82}}, "top_above_the_free_molecule_eV": {"covered": {"r²SCAN+rVV10": -5.01, "optB88-vdW": -4.41, "RPBE": -3.61, "signs": "agree"}, "clean": {"rev-vdW-DF2": -0.89, "r²SCAN+rVV10": -1.02, "optB88-vdW": -0.85, "RPBE": -0.22}}, "rise_of_the_top_from_the_clean_face_eV": {"r²SCAN+rVV10": -3.99, "optB88-vdW": -3.56, "RPBE": -3.39, "signs": "agree"}, "rates": {"about": "By transition-state theory, at kT/h over the highest in free energy of the top and the two sides, with no tunnelling, diffusion or count of equivalent paths. Where two fragments meet, a constant is per site, and is to be multiplied by both coverages. The adsorbate's atoms vibrate harmonically on a rigid slab, with imaginary modes and those under 50 cm⁻¹ raised to that, which understates the entropy of what is loosely bound. They leave out the layer's own vibrations and the entropy of its arrangements. The products apart have no energy here, so no rise to them is counted.", "°C": [200, 300, 400], "forward": {"rev-vdW-DF2_zero_point_change_to_the_top_eV": -0.09, "rev-vdW-DF2_prefactor_over_the_top_at_300_°C_per_s": "1.7e+13", "log10_rate_constant_per_s": {"rev-vdW-DF2": [7.5, 8.6, 9.3], "r²SCAN+rVV10": [7.0, 8.2, 9.0], "optB88-vdW": [7.6, 8.6, 9.4], "RPBE": [8.8, 9.6, 10.2], "range": [1.8, 1.4, 1.2], "range_without_RPBE": [0.6, 0.4, 0.4]}}}, "in_rev-vdW-DF2": {"apart": {"AlH3(N(CH3)3)*": "Al to 6 Ti; H to 3 Ti; H to 2 Ti (×2)"}, "along_the_path": {"before": {"eV_against_the_top_on_the_structures_mesh": -0.6, "parting_Al1–N6_Å": 2.15, "bonded": "Al to 6 Ti; H to 3 Ti; H to 2 Ti (×2)"}, "top": {"eV_against_the_top_on_the_structures_mesh": 0.0, "parting_Al1–N6_Å": 3.18, "bonded": "Al to 6 Ti; H to 3 Ti; H to 2 Ti (×2)"}, "after": {"eV_against_the_top_on_the_structures_mesh": -0.91, "parting_Al1–N6_Å": 4.62, "bonded": "Al to 6 Ti; N to 1 Ti; H to 3 Ti; H to 2 Ti (×2)"}}, "at_the_top": {"bonds_to_the_slab_Å": {"Al1–Ti(l)": [2.69, 2.7, 2.72, 2.81, 2.84, 2.92], "H15–Ti(l)": [1.92, 1.96, 1.98], "H16–Ti(l)": [1.94, 2.09], "H17–Ti(l)": [1.98, 1.98]}, "own_bonds_Å": {"C2–N6": 1.45, "N6–C7": 1.46, "N6–C11": 1.46, "Al1–H16": 1.84, "Al1–H17": 1.99}, "bader_charge_e": "not given, as its basins were doubtful", "work_function_eV": {"the_layer_alone": 3.67, "with_it": 3.33}, "wavenumbers_cm-1": "41i 39 65 68 93 118 178 219 257 271 273 324 364 412 451 559 648 682 805 810 975 1024 1026 1029 1037 1056 1062 1080 1156 1174 1227 1255 1262 1350 1392 1420 1421 1425 1434 1444 1453 1468 2767 2829 2834 2838 2843 2951 2954 3004 3008"}}, "doubts": ["Some of these results are doubtful; see the notes after them."], "notes_on_the_results": {"doubts": ["AlH3(N(CH3)3)* moves distant atoms of the slab or the layer by up to 0.76 Å, so its energy may include a change of the face itself.", "In rev-vdW-DF2 3 of 6 starts of AlH3(N(CH3)3)* didn't stay as they were. The lowest of those became AlH(N(CH3)3)* + 2 H*, 0.36 eV below the given state, which may be short-lived.", "On PET-MAD 81 of 112 starts of AlH3(N(CH3)3)* broke up, so it may split as it lands. Its state is only the lowest that stayed whole.", "The top moves distant atoms of the slab or the layer by up to 0.74 Å, so its energy may include a change of the face itself."]}, "run_times": ["a search for a fragment's layers with the learned potential PET-MAD (112 atoms): 2,841 s on 16 vCPUs (AMD EPYC).", "anneals by molecular dynamics, and relaxations with a learned potential, and not DFT (110 atoms): 113 s on one shared H100.", "relaxations with a learned potential, and not DFT (110 atoms): 1 s on one shared H100.", "rev-vdW-DF2 relaxation of a slab in our DFT code, 2 runs (110 atoms): 293 to 360 s each on 16 vCPUs (AMD EPYC, Intel Xeon).", "rev-vdW-DF2 single point on a slab in our DFT code, with a search for lower electronic states, 4 runs (110 to 127 atoms): 38 to 1,456 s each on 16 vCPUs (AMD EPYC, Intel Xeon).", "a search for a fragment's poses with the learned potential PET-MAD (127 atoms): 2,849 s on 16 vCPUs (AMD EPYC).", "a search for a step's saddles with the learned potential PET-MAD, 2 runs (127 atoms): 1,901 to 3,621 s each on 16 vCPUs (AMD EPYC).", "rev-vdW-DF2 search for a saddle and its ends in our DFT code, with the learned potential PET-MAD choosing the steps, 3 runs (127 atoms): 3,825 to 8,542 s each on 16 vCPUs (AMD EPYC, Intel Xeon).", "r²SCAN+rVV10 single point on a slab in our DFT code, with a search for lower electronic states, 2 runs (110 to 127 atoms): 301 to 706 s each on 16 vCPUs (Intel Xeon).", "optB88-vdW single point on a slab in our DFT code, with a search for lower electronic states, 2 runs (110 to 127 atoms): 175 to 205 s each on 16 vCPUs (Intel Xeon).", "RPBE single point on a slab in our DFT code, with a search for lower electronic states, 2 runs (110 to 127 atoms): 66 to 70 s each on 16 vCPUs (AMD EPYC, Intel Xeon).", "rev-vdW-DF2 force constants of an adsorbate by finite differences in our DFT code, 3 runs (127 atoms): 1,173 to 2,175 s each on 16 vCPUs (Intel Xeon)."]}